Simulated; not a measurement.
{"material": "amorphous Ti₀.₉La₀.₁O₁.₉₅ on 4H-SiC", "family": "amorphous insulators on GaN and silicon carbide", "design": {"channel": "4H-SiC", "host": "Ti", "guest": "La", "share": 0.1, "nitrogen": 0}, "what": "one periodic stack of amorphous Ti₀.₉La₀.₁O₁.₉₅ and 4H-SiC(0001), with two interfaces", "formula": "La4Ti31C120H24O80Si120", "method": "Quenched from the melt with the learned potential PET-MAD, and partly relaxed in r²SCAN with the channel's inner planes held. The barriers use this stack's line-up, HSE06 edges for the channel, and dielectric-dependent PBE0 edges for the vibrating glass. The channel is two mirrored halves, whose backs are capped with hydrogen and face each other across a gap.", "check_against_measurements": {"summary": "Barriers for holes were compared with 18 photoemission values from three groups, mostly of simple oxides on GaN. A change of insulator within one group's values was 0.63 eV off, against 1.03 eV for predicting no change, but among the metal oxides alone it was hardly better than predicting no change. Barriers for electrons failed the same check (1.6 eV off, no better than no change), and oxynitrides, the interface's own dipole and the other properties are unchecked.", "properties": {"barrier for holes": {"bar": "missed, with an error in a change of 0.63 eV, where 0.5 was allowed and predicting no change gives 1.03", "least_change_taken_as_resolved": "0.65 eV"}}, "failed": {"barrier for electrons": "an error in a change of 1.63 eV, against a bar of 0.50 and 1.60 for predicting no change"}}, "known_limit": "Against 12 measured cases on GaN and SiC, ten of this method's conduction edges were within about 0.8 eV, as often high as low. MgO's was about 3 eV too low, and that of an oxide of Al and Ti 1.5 eV too high. So a change in the barrier for electrons between insulators was no better than predicting none.", "caveats": ["By our own rule, a cell is partly crystallised if its cations' strongest Bragg peak is over half a perfect crystal's. Glassy ones have 0.15 to 0.4 of it, and some lie between.", "The hybrid's gaps of these glasses can miss those of real films by about 2 eV either way. Silica's is 9.9 eV against a measured 8.9 (Afanas'ev and Stesmans, 2000), and MgO's barriers on GaN are 2.3 eV for holes and 0.1 for electrons, against a measured 1.2 and 2.8 (Supardan and colleagues, 2019)."], "quench_ps": 14.1, "partly_crystallised": false, "strongest_bragg_peak_of_the_cations": 0.353, "barriers_ev": {"electrons": -0.23, "holes": 1.845}, "r2scan_gap_at_one_k_point_ev": 1.665, "largest_force_left_ev_angstrom": 0.085, "structure_from_learned_potential": {"lattice_angstrom": [[9.228, 5.328, 0.0], [-9.228, 5.328, 0.0], [0.0, 0.0, 45.57]], "sites_fractional": [["Si", 0.9993, 0.5053, 0.6009], ["Si", 0.1684, 0.8357, 0.6008], ["Si", 0.0011, 0.0028, 0.601], ["Si", 0.1647, 0.333, 0.6012], ["Si", 0.3331, 0.6712, 0.6019], ["Si", 0.3282, 0.168, 0.6015], ["Si", 0.5006, 0.5013, 0.6033], ["Si", 0.6676, 0.8375, 0.602], ["Si", 0.5013, 0.0029, 0.6014], ["Si", 0.6728, 0.3408, 0.6015], ["Si", 0.8346, 0.6716, 0.6019], ["Si", 0.8321, 0.1678, 0.6019], ["C", 0.1674, 0.6696, 0.5872], ["C", 0.3342, 0.0029, 0.5879], ["C", 0.1649, 0.168, 0.5865], ["C", 0.3333, 0.5024, 0.589], ["C", 0.501, 0.8361, 0.5876], ["C", 0.5003, 0.3343, 0.5887], ["C", 0.6668, 0.6695, 0.5886], ["C", 0.8344, 0.0024, 0.5877], ["C", 0.6673, 0.1704, 0.5879], ["C", 0.8341, 0.506, 0.5868], ["C", 0.0013, 0.836, 0.5877], ["C", 0.9986, 0.3359, 0.5883], ["Si", 0.1668, 0.6672, 0.546], ["Si", 0.3336, 0.0005, 0.5463], ["Si", 0.1662, 0.1667, 0.5458], ["Si", 0.3336, 0.5005, 0.5469], ["Si", 0.5002, 0.8337, 0.5463], ["Si", 0.5, 0.3336, 0.5468], ["Si", 0.6665, 0.667, 0.5467], ["Si", 0.8335, 0.0003, 0.5463], ["Si", 0.6667, 0.1673, 0.5464], ["Si", 0.8332, 0.5012, 0.5459], ["Si", 0.0001, 0.8335, 0.5462], ["Si", 0.9995, 0.3335, 0.5465], ["C", 0.1667, 0.5, 0.5324], ["C", 0.3333, 0.8333, 0.5324], ["C", 0.1667, 1.0, 0.5324], ["C", 0.3333, 0.3333, 0.5324], ["C", 0.5, 0.6667, 0.5324], ["C", 0.5, 0.1667, 0.5324], ["C", 0.6667, 0.5, 0.5324], ["C", 0.8333, 0.8333, 0.5324], ["C", 0.6667, 1.0, 0.5324], ["C", 0.8333, 0.3333, 0.5324], ["C", 0.0, 0.6667, 0.5324], ["C", 0.0, 0.1667, 0.5324], ["Si", 0.1667, 0.5, 0.4909], ["Si", 0.3333, 0.8333, 0.4909], ["Si", 0.1667, 1.0, 0.4909], ["Si", 0.3333, 0.3333, 0.4909], ["Si", 0.5, 0.6667, 0.4909], ["Si", 0.5, 0.1667, 0.4909], ["Si", 0.6667, 0.5, 0.4909], ["Si", 0.8333, 0.8333, 0.4909], ["Si", 0.6667, 1.0, 0.4909], ["Si", 0.8333, 0.3333, 0.4909], ["Si", 0.0, 0.6667, 0.4909], ["Si", 0.0, 0.1667, 0.4909], ["C", 0.1667, 0.6667, 0.477], ["C", 0.3333, 0.0, 0.477], ["C", 0.1667, 0.1667, 0.477], ["C", 0.3333, 0.5, 0.477], ["C", 0.5, 0.8333, 0.477], ["C", 0.5, 0.3333, 0.477], ["C", 0.6667, 0.6667, 0.477], ["C", 0.8333, 0.0, 0.477], ["C", 0.6667, 0.1667, 0.477], ["C", 0.8333, 0.5, 0.477], ["C", 0.0, 0.8333, 0.477], ["C", 0.0, 0.3333, 0.477], ["Si", 0.1667, 0.6667, 0.4356], ["Si", 0.3333, 0.0, 0.4356], ["Si", 0.1667, 0.1667, 0.4356], ["Si", 0.3333, 0.5, 0.4356], ["Si", 0.5, 0.8333, 0.4356], ["Si", 0.5, 0.3333, 0.4356], ["Si", 0.6667, 0.6667, 0.4356], ["Si", 0.8333, 0.0, 0.4356], ["Si", 0.6667, 0.1667, 0.4356], ["Si", 0.8333, 0.5, 0.4356], ["Si", 0.0, 0.8333, 0.4356], ["Si", 0.0, 0.3333, 0.4356], ["C", 1.0, 0.5, 0.4219], ["C", 0.1667, 0.8333, 0.4219], ["C", 0.0, 0.0, 0.4219], ["C", 0.1667, 0.3333, 0.4219], ["C", 0.3333, 0.6667, 0.4219], ["C", 0.3333, 0.1667, 0.4219], ["C", 0.5, 0.5, 0.4219], ["C", 0.6667, 0.8333, 0.4219], ["C", 0.5, 1.0, 0.4219], ["C", 0.6667, 0.3333, 0.4219], ["C", 0.8333, 0.6667, 0.4219], ["C", 0.8333, 0.1667, 0.4219], ["Si", 1.0, 0.5, 0.3804], ["Si", 0.1667, 0.8333, 0.3804], ["Si", 0.0, 0.0, 0.3804], ["Si", 0.1667, 0.3333, 0.3804], ["Si", 0.3333, 0.6667, 0.3804], ["Si", 0.3333, 0.1667, 0.3804], ["Si", 0.5, 0.5, 0.3804], ["Si", 0.6667, 0.8333, 0.3804], ["Si", 0.5, 1.0, 0.3804], ["Si", 0.6667, 0.3333, 0.3804], ["Si", 0.8333, 0.6667, 0.3804], ["Si", 0.8333, 0.1667, 0.3804], ["C", 0.1667, 0.6667, 0.3665], ["C", 0.3333, 0.0, 0.3665], ["C", 0.1667, 0.1667, 0.3665], ["C", 0.3333, 0.5, 0.3665], ["C", 0.5, 0.8333, 0.3665], ["C", 0.5, 0.3333, 0.3665], ["C", 0.6667, 0.6667, 0.3665], ["C", 0.8333, 0.0, 0.3665], ["C", 0.6667, 0.1667, 0.3665], ["C", 0.8333, 0.5, 0.3665], ["C", 0.0, 0.8333, 0.3665], ["C", 0.0, 0.3333, 0.3665], ["H", 0.1667, 0.6667, 0.343], ["H", 0.3333, 0.0, 0.343], ["H", 0.1667, 0.1667, 0.343], ["H", 0.3333, 0.5, 0.343], ["H", 0.5, 0.8333, 0.343], ["H", 0.5, 0.3333, 0.343], ["H", 0.6667, 0.6667, 0.343], ["H", 0.8333, 0.0, 0.343], ["H", 0.6667, 0.1667, 0.343], ["H", 0.8333, 0.5, 0.343], ["H", 0.0, 0.8333, 0.343], ["H", 0.0, 0.3333, 0.343], ["Si", 0.9975, 0.5033, 0.0001], ["Si", 0.162, 0.8336, 0.0003], ["Si", 0.9999, 0.0019, 0.0009], ["Si", 0.1671, 0.3372, 0.0004], ["Si", 0.3299, 0.6687, 0.9988], ["Si", 0.3295, 0.1697, 0.9996], ["Si", 0.4982, 0.5008, 0.0008], ["Si", 0.6655, 0.8345, 0.9996], ["Si", 0.4969, 0.9971, 0.998], ["Si", 0.6642, 0.333, 0.0006], ["Si", 0.8309, 0.6658, 0.0013], ["Si", 0.8287, 0.1653, 0.9995], ["C", 0.1649, 0.6685, 0.014], ["C", 0.3318, 0.0015, 0.0123], ["C", 0.1653, 0.1697, 0.0144], ["C", 0.3332, 0.5038, 0.0138], ["C", 0.498, 0.8329, 0.0131], ["C", 0.4976, 0.3334, 0.0139], ["C", 0.6649, 0.6678, 0.0135], ["C", 0.8319, 0.0006, 0.0136], ["C", 0.6622, 0.165, 0.0131], ["C", 0.8307, 0.499, 0.0145], ["C", 0.9969, 0.8333, 0.0145], ["C", 0.9971, 0.334, 0.0126], ["Si", 0.1666, 0.6671, 0.0552], ["Si", 0.3335, 0.0004, 0.0546], ["Si", 0.1667, 0.1674, 0.0555], ["Si", 0.3335, 0.501, 0.0552], ["Si", 0.4994, 0.8332, 0.0548], ["Si", 0.4993, 0.333, 0.0553], ["Si", 0.6662, 0.6671, 0.0553], ["Si", 0.833, 0.0001, 0.0551], ["Si", 0.6656, 0.166, 0.0549], ["Si", 0.8331, 0.4997, 0.0556], ["Si", 0.9996, 0.8332, 0.0556], ["Si", 0.9993, 0.3333, 0.0548], ["C", 0.1667, 0.5, 0.0689], ["C", 0.3333, 0.8333, 0.0689], ["C", 0.1667, 1.0, 0.0689], ["C", 0.3333, 0.3333, 0.0689], ["C", 0.5, 0.6667, 0.0689], ["C", 0.5, 0.1667, 0.0689], ["C", 0.6667, 0.5, 0.0689], ["C", 0.8333, 0.8333, 0.0689], ["C", 0.6667, 1.0, 0.0689], ["C", 0.8333, 0.3333, 0.0689], ["C", 0.0, 0.6667, 0.0689], ["C", 0.0, 0.1667, 0.0689], ["Si", 0.1667, 0.5, 0.1105], ["Si", 0.3333, 0.8333, 0.1105], ["Si", 0.1667, 1.0, 0.1105], ["Si", 0.3333, 0.3333, 0.1105], ["Si", 0.5, 0.6667, 0.1105], ["Si", 0.5, 0.1667, 0.1105], ["Si", 0.6667, 0.5, 0.1105], ["Si", 0.8333, 0.8333, 0.1105], ["Si", 0.6667, 1.0, 0.1105], ["Si", 0.8333, 0.3333, 0.1105], ["Si", 0.0, 0.6667, 0.1105], ["Si", 0.0, 0.1667, 0.1105], ["C", 0.1667, 0.6667, 0.1243], ["C", 0.3333, 0.0, 0.1243], ["C", 0.1667, 0.1667, 0.1243], ["C", 0.3333, 0.5, 0.1243], ["C", 0.5, 0.8333, 0.1243], ["C", 0.5, 0.3333, 0.1243], ["C", 0.6667, 0.6667, 0.1243], ["C", 0.8333, 0.0, 0.1243], ["C", 0.6667, 0.1667, 0.1243], ["C", 0.8333, 0.5, 0.1243], ["C", 0.0, 0.8333, 0.1243], ["C", 0.0, 0.3333, 0.1243], ["Si", 0.1667, 0.6667, 0.1658], ["Si", 0.3333, 0.0, 0.1658], ["Si", 0.1667, 0.1667, 0.1658], ["Si", 0.3333, 0.5, 0.1658], ["Si", 0.5, 0.8333, 0.1658], ["Si", 0.5, 0.3333, 0.1658], ["Si", 0.6667, 0.6667, 0.1658], ["Si", 0.8333, 0.0, 0.1658], ["Si", 0.6667, 0.1667, 0.1658], ["Si", 0.8333, 0.5, 0.1658], ["Si", 0.0, 0.8333, 0.1658], ["Si", 0.0, 0.3333, 0.1658], ["C", 1.0, 0.5, 0.1795], ["C", 0.1667, 0.8333, 0.1795], ["C", 0.0, 0.0, 0.1795], ["C", 0.1667, 0.3333, 0.1795], ["C", 0.3333, 0.6667, 0.1795], ["C", 0.3333, 0.1667, 0.1795], ["C", 0.5, 0.5, 0.1795], ["C", 0.6667, 0.8333, 0.1795], ["C", 0.5, 1.0, 0.1795], ["C", 0.6667, 0.3333, 0.1795], ["C", 0.8333, 0.6667, 0.1795], ["C", 0.8333, 0.1667, 0.1795], ["Si", 1.0, 0.5, 0.221], ["Si", 0.1667, 0.8333, 0.221], ["Si", 0.0, 0.0, 0.221], ["Si", 0.1667, 0.3333, 0.221], ["Si", 0.3333, 0.6667, 0.221], ["Si", 0.3333, 0.1667, 0.221], ["Si", 0.5, 0.5, 0.221], ["Si", 0.6667, 0.8333, 0.221], ["Si", 0.5, 1.0, 0.221], ["Si", 0.6667, 0.3333, 0.221], ["Si", 0.8333, 0.6667, 0.221], ["Si", 0.8333, 0.1667, 0.221], ["C", 0.1667, 0.6667, 0.2348], ["C", 0.3333, 0.0, 0.2348], ["C", 0.1667, 0.1667, 0.2348], ["C", 0.3333, 0.5, 0.2348], ["C", 0.5, 0.8333, 0.2348], ["C", 0.5, 0.3333, 0.2348], ["C", 0.6667, 0.6667, 0.2348], ["C", 0.8333, 0.0, 0.2348], ["C", 0.6667, 0.1667, 0.2348], ["C", 0.8333, 0.5, 0.2348], ["C", 0.0, 0.8333, 0.2348], ["C", 0.0, 0.3333, 0.2348], ["H", 0.1667, 0.6667, 0.2583], ["H", 0.3333, 0.0, 0.2583], ["H", 0.1667, 0.1667, 0.2583], ["H", 0.3333, 0.5, 0.2583], ["H", 0.5, 0.8333, 0.2583], ["H", 0.5, 0.3333, 0.2583], ["H", 0.6667, 0.6667, 0.2583], ["H", 0.8333, 0.0, 0.2583], ["H", 0.6667, 0.1667, 0.2583], ["H", 0.8333, 0.5, 0.2583], ["H", 0.0, 0.8333, 0.2583], ["H", 0.0, 0.3333, 0.2583], ["O", 0.8314, 0.0209, 0.9114], ["O", 0.7967, 0.1742, 0.738], ["O", 0.8064, 0.9943, 0.6911], ["O", 0.1072, 0.7731, 0.7414], ["O", 0.2688, 0.8811, 0.8023], ["Ti", 0.3757, 0.7226, 0.7282], ["O", 0.6369, 0.9994, 0.7895], ["O", 0.1582, 0.5188, 0.7295], ["O", 0.3935, 0.5788, 0.7078], ["O", 0.5017, 0.3862, 0.9167], ["Ti", 0.6916, 0.0122, 0.6641], ["O", 0.6003, 0.4353, 0.7742], ["Ti", 0.6076, 0.1063, 0.7279], ["O", 0.8085, 0.9287, 0.836], ["O", 0.3143, 0.177, 0.9636], ["O", 0.7334, 0.6304, 0.8355], ["O", 0.0026, 0.5196, 0.9643], ["O", 1.0, 0.4902, 0.8634], ["Ti", 0.8918, 0.818, 0.8206], ["O", 0.32, 0.8087, 0.8839], ["O", 0.2389, 0.7413, 0.6992], ["O", 0.0339, 0.9577, 0.7933], ["O", 0.4205, 0.9383, 0.7354], ["O", 0.9833, 0.7097, 0.8018], ["O", 0.3167, 0.3034, 0.6858], ["Ti", 0.3559, 0.8364, 0.6642], ["O", 0.1454, 0.5061, 0.8157], ["Ti", 0.8594, 0.5086, 0.664], ["O", 0.5033, 0.4936, 0.9644], ["O", 0.5855, 0.8283, 0.7355], ["Ti", 0.1529, 0.0147, 0.9388], ["O", 0.5087, 0.842, 0.6818], ["Ti", 0.9236, 0.1327, 0.7207], ["O", 0.9904, 0.5173, 0.6361], ["O", 0.3919, 0.7655, 0.8306], ["O", 0.6693, 0.8442, 0.9632], ["O", 0.4405, 0.5315, 0.8117], ["O", 0.1485, 0.8362, 0.9643], ["Ti", 0.7324, 0.8161, 0.7491], ["O", 0.5079, 0.5017, 0.6388], ["O", 0.9678, 0.1761, 0.803], ["O", 0.6708, 0.8487, 0.638], ["Ti", 0.4048, 0.2385, 0.7676], ["O", 0.5002, 0.9802, 0.9621], ["La", 0.5974, 0.6584, 0.6769], ["Ti", 0.9837, 0.6772, 0.9369], ["O", 0.1436, 0.6671, 0.9212], ["O", 0.2973, 0.483, 0.9176], ["O", 0.5023, 1.0, 0.6376], ["O", 0.0316, 0.2368, 0.8664], ["Ti", 0.4775, 0.9904, 0.8073], ["O", 0.1088, 0.9877, 0.6881], ["O", 0.0968, 0.2524, 0.7452], ["Ti", 0.6865, 0.9923, 0.9404], ["Ti", 0.3469, 0.8614, 0.9259], ["Ti", 0.0024, 0.3595, 0.8409], ["O", 0.5638, 0.2506, 0.7321], ["O", 0.9283, 0.4365, 0.6906], ["Ti", 0.0305, 0.8488, 0.6605], ["O", 0.168, 0.1777, 0.9177], ["O", 0.483, 0.1485, 0.793], ["O", 0.3079, 0.1649, 0.637], ["La", 0.5007, 0.244, 0.6713], ["O", 0.8471, 0.6846, 0.6384], ["O", 0.9087, 0.9896, 0.7473], ["O", 0.5831, 0.0186, 0.8431], ["O", 0.1727, 0.8404, 0.6376], ["O", 0.2556, 0.0527, 0.7496], ["O", 0.8155, 0.1489, 0.6376], ["O", 0.3519, 0.9984, 0.6841], ["O", 0.9751, 0.6913, 0.685], ["Ti", 0.1544, 0.1845, 0.664], ["O", 0.8675, 0.5132, 0.7408], ["Ti", 0.0051, 0.1949, 0.9041], ["O", 0.6444, 0.1292, 0.6891], ["O", 0.3051, 0.9957, 0.9207], ["Ti", 0.7735, 0.0694, 0.8193], ["Ti", 0.042, 0.5822, 0.7169], ["O", 0.8058, 0.1473, 0.9638], ["Ti", 0.3312, 0.6156, 0.8046], ["O", 0.9895, 0.8366, 0.8539], ["La", 0.7926, 0.7775, 0.8857], ["Ti", 0.2525, 0.3811, 0.7175], ["Ti", 0.6939, 0.4746, 0.7335], ["Ti", 0.1579, 0.509, 0.9379], ["O", 0.0654, 0.2445, 0.6921], ["O", 0.0112, 0.8446, 0.9189], ["O", 0.8108, 0.5696, 0.9147], ["Ti", 0.0759, 0.1422, 0.7786], ["O", 0.5712, 0.7443, 0.8768], ["O", 0.0101, 0.9991, 0.6374], ["O", 0.2664, 0.2346, 0.7909], ["O", 0.7148, 0.6641, 0.7283], ["O", 0.3134, 0.6667, 0.9629], ["O", 0.6838, 0.472, 0.6908], ["La", 0.1307, 0.7156, 0.8473], ["Ti", 0.1191, 0.8499, 0.7792], ["O", 0.1854, 0.3601, 0.9648], ["O", 0.6636, 0.3426, 0.9643], ["Ti", 0.2513, 0.9353, 0.7188], ["O", 0.7217, 0.7461, 0.7868], ["O", 0.5428, 0.937, 0.9109], ["Ti", 0.6174, 0.5645, 0.8035], ["O", 0.0166, 0.0055, 0.9655], ["O", 0.6967, 0.3606, 0.6373], ["O", 0.1547, 0.3097, 0.6366], ["O", 0.331, 0.6917, 0.6374], ["O", 0.3775, 0.3604, 0.74], ["Ti", 0.6555, 0.4745, 0.9411], ["O", 0.3514, 0.6857, 0.7677], ["Ti", 0.4984, 0.8549, 0.869], ["O", 0.8243, 0.6506, 0.9654], ["O", 0.0062, 0.3466, 0.9204], ["O", 0.8146, 0.2492, 0.8314], ["Ti", 0.3355, 0.3579, 0.9357]]}, "structure_after_r2scan": {"lattice_angstrom": [[9.228, 5.328, 0.0], [-9.228, 5.328, 0.0], [0.0, 0.0, 45.57]], "sites_fractional": [["Si", 0.9999, 0.5019, 0.6004], ["Si", 0.1688, 0.8327, 0.6008], ["Si", 0.0022, 0.9997, 0.6001], ["Si", 0.1653, 0.3296, 0.6011], ["Si", 0.3322, 0.6665, 0.6011], ["Si", 0.3305, 0.1654, 0.6011], ["Si", 0.5014, 0.4992, 0.6032], ["Si", 0.6677, 0.8329, 0.6009], ["Si", 0.5007, 0.9982, 0.6017], ["Si", 0.6731, 0.3372, 0.6018], ["Si", 0.8347, 0.6685, 0.602], ["Si", 0.8321, 0.1636, 0.6016], ["C", 0.1673, 0.6667, 0.587], ["C", 0.3349, 0.9999, 0.588], ["C", 0.1667, 0.1658, 0.5863], ["C", 0.3336, 0.4991, 0.5889], ["C", 0.5007, 0.8327, 0.5875], ["C", 0.5015, 0.3325, 0.5888], ["C", 0.6674, 0.6661, 0.5882], ["C", 0.8346, 0.9993, 0.5874], ["C", 0.6668, 0.1665, 0.5883], ["C", 0.8342, 0.5029, 0.5871], ["C", 0.0014, 0.8324, 0.5875], ["C", 0.9988, 0.3325, 0.5884], ["Si", 0.1667, 0.6667, 0.5459], ["Si", 0.3338, 1.0, 0.5463], ["Si", 0.1667, 0.1665, 0.5457], ["Si", 0.3335, 0.4998, 0.5468], ["Si", 0.5, 0.8332, 0.5462], ["Si", 0.5003, 0.3332, 0.5468], ["Si", 0.6668, 0.6663, 0.5465], ["Si", 0.8336, 0.9999, 0.5461], ["Si", 0.6664, 0.1665, 0.5465], ["Si", 0.8331, 0.5007, 0.546], ["Si", 0.0, 0.8327, 0.5461], ["Si", 0.9995, 0.3328, 0.5465], ["C", 0.1667, 0.5, 0.5324], ["C", 0.3333, 0.8333, 0.5324], ["C", 0.1667, 1.0, 0.5324], ["C", 0.3333, 0.3333, 0.5324], ["C", 0.5, 0.6667, 0.5324], ["C", 0.5, 0.1667, 0.5324], ["C", 0.6667, 0.5, 0.5324], ["C", 0.8333, 0.8333, 0.5324], ["C", 0.6667, 1.0, 0.5324], ["C", 0.8333, 0.3333, 0.5324], ["C", 0.0, 0.6667, 0.5324], ["C", 0.0, 0.1667, 0.5324], ["Si", 0.1667, 0.5, 0.4909], ["Si", 0.3333, 0.8333, 0.4909], ["Si", 0.1667, 1.0, 0.4909], ["Si", 0.3333, 0.3333, 0.4909], ["Si", 0.5, 0.6667, 0.4909], ["Si", 0.5, 0.1667, 0.4909], ["Si", 0.6667, 0.5, 0.4909], ["Si", 0.8333, 0.8333, 0.4909], ["Si", 0.6667, 1.0, 0.4909], ["Si", 0.8333, 0.3333, 0.4909], ["Si", 0.0, 0.6667, 0.4909], ["Si", 0.0, 0.1667, 0.4909], ["C", 0.1667, 0.6667, 0.477], ["C", 0.3333, 0.0, 0.477], ["C", 0.1667, 0.1667, 0.477], ["C", 0.3333, 0.5, 0.477], ["C", 0.5, 0.8333, 0.477], ["C", 0.5, 0.3333, 0.477], ["C", 0.6667, 0.6667, 0.477], ["C", 0.8333, 0.0, 0.477], ["C", 0.6667, 0.1667, 0.477], ["C", 0.8333, 0.5, 0.477], ["C", 0.0, 0.8333, 0.477], ["C", 0.0, 0.3333, 0.477], ["Si", 0.1667, 0.6667, 0.4356], ["Si", 0.3333, 0.0, 0.4356], ["Si", 0.1667, 0.1667, 0.4356], ["Si", 0.3333, 0.5, 0.4356], ["Si", 0.5, 0.8333, 0.4356], ["Si", 0.5, 0.3333, 0.4356], ["Si", 0.6667, 0.6667, 0.4356], ["Si", 0.8333, 0.0, 0.4356], ["Si", 0.6667, 0.1667, 0.4356], ["Si", 0.8333, 0.5, 0.4356], ["Si", 0.0, 0.8333, 0.4356], ["Si", 0.0, 0.3333, 0.4356], ["C", 1.0, 0.5, 0.4219], ["C", 0.1667, 0.8333, 0.4219], ["C", 0.0, 0.0, 0.4219], ["C", 0.1667, 0.3333, 0.4219], ["C", 0.3333, 0.6667, 0.4219], ["C", 0.3333, 0.1667, 0.4219], ["C", 0.5, 0.5, 0.4219], ["C", 0.6667, 0.8333, 0.4219], ["C", 0.5, 1.0, 0.4219], ["C", 0.6667, 0.3333, 0.4219], ["C", 0.8333, 0.6667, 0.4219], ["C", 0.8333, 0.1667, 0.4219], ["Si", 1.0, 0.5, 0.3804], ["Si", 0.1667, 0.8333, 0.3804], ["Si", 0.0, 0.0, 0.3804], ["Si", 0.1667, 0.3333, 0.3804], ["Si", 0.3333, 0.6667, 0.3804], ["Si", 0.3333, 0.1667, 0.3804], ["Si", 0.5, 0.5, 0.3804], ["Si", 0.6667, 0.8333, 0.3804], ["Si", 0.5, 1.0, 0.3804], ["Si", 0.6667, 0.3333, 0.3804], ["Si", 0.8333, 0.6667, 0.3804], ["Si", 0.8333, 0.1667, 0.3804], ["C", 0.1667, 0.6667, 0.3665], ["C", 0.3333, 0.0, 0.3665], ["C", 0.1667, 0.1667, 0.3665], ["C", 0.3333, 0.5, 0.3665], ["C", 0.5, 0.8333, 0.3665], ["C", 0.5, 0.3333, 0.3665], ["C", 0.6667, 0.6667, 0.3665], ["C", 0.8333, 0.0, 0.3665], ["C", 0.6667, 0.1667, 0.3665], ["C", 0.8333, 0.5, 0.3665], ["C", 0.0, 0.8333, 0.3665], ["C", 0.0, 0.3333, 0.3665], ["H", 0.1667, 0.6667, 0.343], ["H", 0.3333, 0.0, 0.343], ["H", 0.1667, 0.1667, 0.343], ["H", 0.3333, 0.5, 0.343], ["H", 0.5, 0.8333, 0.343], ["H", 0.5, 0.3333, 0.343], ["H", 0.6667, 0.6667, 0.343], ["H", 0.8333, 0.0, 0.343], ["H", 0.6667, 0.1667, 0.343], ["H", 0.8333, 0.5, 0.343], ["H", 0.0, 0.8333, 0.343], ["H", 0.0, 0.3333, 0.343], ["Si", 0.9986, 0.5018, 0.0003], ["Si", 0.1628, 0.8319, 0.0007], ["Si", 0.0015, 0.0006, 0.0008], ["Si", 0.1681, 0.3361, 0.0004], ["Si", 0.3314, 0.6689, 0.9983], ["Si", 0.3311, 0.1683, 0.9998], ["Si", 0.4993, 0.4996, 0.0007], ["Si", 0.6671, 0.8333, 1.0], ["Si", 0.4993, 0.9962, 0.9982], ["Si", 0.6656, 0.332, 0.0008], ["Si", 0.8317, 0.6645, 0.0014], ["Si", 0.8306, 0.1646, 0.9998], ["C", 0.1662, 0.6673, 0.0139], ["C", 0.3332, 0.0002, 0.0122], ["C", 0.1665, 0.1689, 0.0143], ["C", 0.3343, 0.5034, 0.0134], ["C", 0.4993, 0.8319, 0.0131], ["C", 0.4988, 0.3326, 0.0139], ["C", 0.6657, 0.6666, 0.0136], ["C", 0.8336, 0.9998, 0.0136], ["C", 0.664, 0.1645, 0.0131], ["C", 0.8319, 0.4982, 0.0145], ["C", 0.9976, 0.8321, 0.0145], ["C", 0.9985, 0.3331, 0.0127], ["Si", 0.1668, 0.6668, 0.0552], ["Si", 0.3337, 0.0001, 0.0546], ["Si", 0.1667, 0.1672, 0.0554], ["Si", 0.3338, 0.5011, 0.055], ["Si", 0.4994, 0.8327, 0.0548], ["Si", 0.4994, 0.3328, 0.0553], ["Si", 0.6663, 0.6668, 0.0553], ["Si", 0.8334, 0.9999, 0.0551], ["Si", 0.6657, 0.1659, 0.0549], ["Si", 0.8333, 0.4995, 0.0556], ["Si", 0.9994, 0.8329, 0.0556], ["Si", 0.9995, 0.333, 0.0549], ["C", 0.1667, 0.5, 0.0689], ["C", 0.3333, 0.8333, 0.0689], ["C", 0.1667, 1.0, 0.0689], ["C", 0.3333, 0.3333, 0.0689], ["C", 0.5, 0.6667, 0.0689], ["C", 0.5, 0.1667, 0.0689], ["C", 0.6667, 0.5, 0.0689], ["C", 0.8333, 0.8333, 0.0689], ["C", 0.6667, 1.0, 0.0689], ["C", 0.8333, 0.3333, 0.0689], ["C", 0.0, 0.6667, 0.0689], ["C", 0.0, 0.1667, 0.0689], ["Si", 0.1667, 0.5, 0.1105], ["Si", 0.3333, 0.8333, 0.1105], ["Si", 0.1667, 1.0, 0.1105], ["Si", 0.3333, 0.3333, 0.1105], ["Si", 0.5, 0.6667, 0.1105], ["Si", 0.5, 0.1667, 0.1105], ["Si", 0.6667, 0.5, 0.1105], ["Si", 0.8333, 0.8333, 0.1105], ["Si", 0.6667, 1.0, 0.1105], ["Si", 0.8333, 0.3333, 0.1105], ["Si", 0.0, 0.6667, 0.1105], ["Si", 0.0, 0.1667, 0.1105], ["C", 0.1667, 0.6667, 0.1243], ["C", 0.3333, 0.0, 0.1243], ["C", 0.1667, 0.1667, 0.1243], ["C", 0.3333, 0.5, 0.1243], ["C", 0.5, 0.8333, 0.1243], ["C", 0.5, 0.3333, 0.1243], ["C", 0.6667, 0.6667, 0.1243], ["C", 0.8333, 0.0, 0.1243], ["C", 0.6667, 0.1667, 0.1243], ["C", 0.8333, 0.5, 0.1243], ["C", 0.0, 0.8333, 0.1243], ["C", 0.0, 0.3333, 0.1243], ["Si", 0.1667, 0.6667, 0.1658], ["Si", 0.3333, 0.0, 0.1658], ["Si", 0.1667, 0.1667, 0.1658], ["Si", 0.3333, 0.5, 0.1658], ["Si", 0.5, 0.8333, 0.1658], ["Si", 0.5, 0.3333, 0.1658], ["Si", 0.6667, 0.6667, 0.1658], ["Si", 0.8333, 0.0, 0.1658], ["Si", 0.6667, 0.1667, 0.1658], ["Si", 0.8333, 0.5, 0.1658], ["Si", 0.0, 0.8333, 0.1658], ["Si", 0.0, 0.3333, 0.1658], ["C", 1.0, 0.5, 0.1795], ["C", 0.1667, 0.8333, 0.1795], ["C", 0.0, 0.0, 0.1795], ["C", 0.1667, 0.3333, 0.1795], ["C", 0.3333, 0.6667, 0.1795], ["C", 0.3333, 0.1667, 0.1795], ["C", 0.5, 0.5, 0.1795], ["C", 0.6667, 0.8333, 0.1795], ["C", 0.5, 1.0, 0.1795], ["C", 0.6667, 0.3333, 0.1795], ["C", 0.8333, 0.6667, 0.1795], ["C", 0.8333, 0.1667, 0.1795], ["Si", 1.0, 0.5, 0.221], ["Si", 0.1667, 0.8333, 0.221], ["Si", 0.0, 0.0, 0.221], ["Si", 0.1667, 0.3333, 0.221], ["Si", 0.3333, 0.6667, 0.221], ["Si", 0.3333, 0.1667, 0.221], ["Si", 0.5, 0.5, 0.221], ["Si", 0.6667, 0.8333, 0.221], ["Si", 0.5, 1.0, 0.221], ["Si", 0.6667, 0.3333, 0.221], ["Si", 0.8333, 0.6667, 0.221], ["Si", 0.8333, 0.1667, 0.221], ["C", 0.1667, 0.6667, 0.2348], ["C", 0.3333, 0.0, 0.2348], ["C", 0.1667, 0.1667, 0.2348], ["C", 0.3333, 0.5, 0.2348], ["C", 0.5, 0.8333, 0.2348], ["C", 0.5, 0.3333, 0.2348], ["C", 0.6667, 0.6667, 0.2348], ["C", 0.8333, 0.0, 0.2348], ["C", 0.6667, 0.1667, 0.2348], ["C", 0.8333, 0.5, 0.2348], ["C", 0.0, 0.8333, 0.2348], ["C", 0.0, 0.3333, 0.2348], ["H", 0.1667, 0.6667, 0.2583], ["H", 0.3333, 0.0, 0.2583], ["H", 0.1667, 0.1667, 0.2583], ["H", 0.3333, 0.5, 0.2583], ["H", 0.5, 0.8333, 0.2583], ["H", 0.5, 0.3333, 0.2583], ["H", 0.6667, 0.6667, 0.2583], ["H", 0.8333, 0.0, 0.2583], ["H", 0.6667, 0.1667, 0.2583], ["H", 0.8333, 0.5, 0.2583], ["H", 0.0, 0.8333, 0.2583], ["H", 0.0, 0.3333, 0.2583], ["O", 0.8405, 0.0156, 0.9122], ["O", 0.819, 0.1419, 0.7361], ["O", 0.8108, 0.967, 0.6884], ["O", 0.1219, 0.739, 0.7438], ["O", 0.2817, 0.8496, 0.8038], ["Ti", 0.3949, 0.6952, 0.7285], ["O", 0.6504, 0.9622, 0.7897], ["O", 0.1682, 0.4846, 0.7299], ["O", 0.4119, 0.5547, 0.7085], ["O", 0.5026, 0.379, 0.9171], ["Ti", 0.6968, 0.996, 0.6627], ["O", 0.6108, 0.4073, 0.7764], ["Ti", 0.6302, 0.0861, 0.7286], ["O", 0.8248, 0.903, 0.837], ["O", 0.3184, 0.1737, 0.9637], ["O", 0.743, 0.6016, 0.8371], ["O", 0.0043, 0.5159, 0.9643], ["O", 0.9945, 0.465, 0.8637], ["Ti", 0.9027, 0.7828, 0.8218], ["O", 0.3337, 0.7891, 0.886], ["O", 0.253, 0.7146, 0.701], ["O", 0.0425, 0.9197, 0.7939], ["O", 0.4421, 0.9153, 0.7365], ["O", 0.9931, 0.674, 0.8044], ["O", 0.3235, 0.2836, 0.6855], ["Ti", 0.3589, 0.8185, 0.6644], ["O", 0.1594, 0.4879, 0.818], ["Ti", 0.8686, 0.5005, 0.6644], ["O", 0.5046, 0.4909, 0.9642], ["O", 0.6021, 0.802, 0.7342], ["Ti", 0.1588, 0.0078, 0.9396], ["O", 0.5122, 0.8223, 0.6812], ["Ti", 0.9411, 0.0957, 0.7178], ["O", 0.9938, 0.5143, 0.6357], ["O", 0.4094, 0.7445, 0.8325], ["O", 0.6728, 0.8413, 0.9635], ["O", 0.4482, 0.5055, 0.8134], ["O", 0.1488, 0.8307, 0.9646], ["Ti", 0.7448, 0.7871, 0.7504], ["O", 0.5119, 0.5029, 0.6387], ["O", 0.975, 0.132, 0.799], ["O", 0.6709, 0.8386, 0.637], ["Ti", 0.4203, 0.2142, 0.7681], ["O", 0.5068, 0.9792, 0.9622], ["La", 0.6196, 0.6512, 0.6764], ["Ti", 0.9875, 0.6711, 0.9378], ["O", 0.1401, 0.6562, 0.9203], ["O", 0.2979, 0.477, 0.9175], ["O", 0.5005, 0.9894, 0.6384], ["O", 0.0384, 0.2194, 0.8668], ["Ti", 0.4938, 0.9619, 0.8078], ["O", 0.0927, 0.986, 0.6863], ["O", 0.1155, 0.2108, 0.7432], ["Ti", 0.6951, 0.9912, 0.9411], ["Ti", 0.3579, 0.853, 0.9276], ["Ti", 0.0099, 0.3419, 0.8416], ["O", 0.5816, 0.2261, 0.7339], ["O", 0.9443, 0.425, 0.6894], ["Ti", 0.0304, 0.8411, 0.6606], ["O", 0.175, 0.1711, 0.9179], ["O", 0.4983, 0.1165, 0.7927], ["O", 0.3141, 0.1593, 0.6369], ["La", 0.5038, 0.2204, 0.6719], ["O", 0.8459, 0.6797, 0.639], ["O", 0.9237, 0.9498, 0.7451], ["O", 0.5987, 0.9997, 0.8433], ["O", 0.1733, 0.8352, 0.6375], ["O", 0.2648, 0.0221, 0.7516], ["O", 0.8152, 0.1401, 0.6375], ["O", 0.3383, 0.972, 0.6862], ["O", 0.9833, 0.6827, 0.6849], ["Ti", 0.1575, 0.1727, 0.662], ["O", 0.8777, 0.483, 0.7409], ["Ti", 0.0122, 0.1875, 0.9051], ["O", 0.6461, 0.1059, 0.6897], ["O", 0.3094, 0.9825, 0.9214], ["Ti", 0.7932, 0.0414, 0.818], ["Ti", 0.0564, 0.5529, 0.7176], ["O", 0.8123, 0.1476, 0.9639], ["Ti", 0.346, 0.5957, 0.8062], ["O", 0.0032, 0.8089, 0.8551], ["La", 0.8107, 0.7739, 0.8863], ["Ti", 0.2661, 0.354, 0.7173], ["Ti", 0.7043, 0.447, 0.7342], ["Ti", 0.156, 0.4995, 0.9374], ["O", 0.0734, 0.2333, 0.6915], ["O", 0.0171, 0.841, 0.9193], ["O", 0.8151, 0.565, 0.9153], ["Ti", 0.0934, 0.1029, 0.7765], ["O", 0.5857, 0.7346, 0.88], ["O", 0.0144, 0.9959, 0.6362], ["O", 0.2796, 0.206, 0.7913], ["O", 0.7263, 0.6367, 0.7299], ["O", 0.317, 0.6711, 0.9621], ["O", 0.6924, 0.4477, 0.6918], ["La", 0.1461, 0.6934, 0.85], ["Ti", 0.1284, 0.8123, 0.7812], ["O", 0.1849, 0.3567, 0.9646], ["O", 0.6652, 0.3395, 0.9644], ["Ti", 0.2734, 0.9033, 0.7227], ["O", 0.7321, 0.7157, 0.7884], ["O", 0.5544, 0.9378, 0.9112], ["Ti", 0.6251, 0.5353, 0.8053], ["O", 0.02, 0.0019, 0.9653], ["O", 0.697, 0.353, 0.6378], ["O", 0.1571, 0.3049, 0.6364], ["O", 0.3268, 0.6817, 0.6368], ["O", 0.3962, 0.3307, 0.7397], ["Ti", 0.6575, 0.4712, 0.9414], ["O", 0.3693, 0.6579, 0.7685], ["Ti", 0.5135, 0.8436, 0.8708], ["O", 0.8246, 0.6477, 0.9654], ["O", 0.0063, 0.3396, 0.9199], ["O", 0.8314, 0.2238, 0.8278], ["Ti", 0.3388, 0.3527, 0.9359]]}, "definitions": "The barrier for holes is the channel's valence edge less the insulator's, and that for electrons is the insulator's conduction edge less the channel's. By our own rule, the glass's valence edge passes over one filled level for every 20 anions, which in oxides usually puts it 0.2 to 0.7 eV under the highest, and with nitrogen can put it further. Its conduction edge passes over up to as many empty levels that are spread over fewer than ten atoms.", "run_times": ["r²SCAN and HSE06 on the channel's crystal (8 atoms): 8 s on 16 vCPUs (Intel Xeon).", "melt, quench and vibrations of the glass with PET-MAD, 6 runs (103 atoms): 2,881 to 3,139 s each on 4 vCPUs (AMD EPYC).", "r²SCAN relaxation of the glass in the DFT code, 6 runs (103 atoms): 162 to 531 s each on 16 vCPUs (AMD EPYC, Intel Xeon).", "levels of the glass in the DFT code, once with HSE06 and twice with dielectric-dependent PBE0, 6 runs (103 atoms): 287 to 853 s each on 16 vCPUs (AMD EPYC, Intel Xeon).", "melt and quench of the insulator on the channel with PET-MAD, 10 runs (283 atoms): 866 to 1,458 s each on 16 vCPUs (AMD EPYC, Intel Xeon).", "r²SCAN relaxation of the stack in the DFT code, 10 runs (379 atoms): 269 to 809 s each on 16 vCPUs (Intel Xeon)."]}